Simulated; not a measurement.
{"property": "adsorption energy", "adsorbate": "CCTBA", "adsorbate_name": "dicobalt hexacarbonyl tert-butylacetylene", "adsorbate_formula": "C12H10Co2O6", "surface": "amorphous SiO₂ with 4.1 OH per nm²", "series": ["Adsorption of CCTBA on hydroxylated amorphous oxides, changing the oxide", "Adsorption of CCTBA on hydroxylated SiO₂, changing its form and face", "Adsorption of CCTBA on the metals, nitrides and oxides that meet in selective deposition, changing the surface", "Adsorption of CCTBA on amorphous SiO₂, changing how the surface is ended"], "definition": "The energy of the slab with one adsorbate, less those of the relaxed clean slab and the free adsorbate, so that a negative one means binding. It has no zero-point, thermal or spin–orbit term.", "method": "Plane-wave PAW DFT, with a dipole correction and Gaussian smearing of 0.01 eV, extrapolated to none. r²SCAN+rVV10 relaxed the slabs at a cutoff of 570 eV with the Γ point. rev-vdW-DF2, RPBE-D3, HSE06-D3 and ωB97M-V are self-consistent single points on those structures, at 510 eV (570 for ωB97M-V). D3 is the dftd3 library's, with zero damping for RPBE and Becke–Johnson damping for HSE06. The free adsorbate is in a box, at Γ, relaxed from a conformer that the learned potential OrbMol chose. The DFT code's cutoffs are the middle of a smooth edge, and its single points have its search for lower electronic states. The slab's runs have no spin, and that with the adsorbate was tested for a magnetic state.", "slab": "The slab was cut from a glass that the learned potential PET-MAD-S 1.6 quenched from the melt, and that r²SCAN+rVV10 relaxed to zero stress. Its lower part is held, and the cut bonds there are capped with H or OH. That potential chose which silanols to condense, and annealed the top, and r²SCAN+rVV10 then chose among several forms. Its cell has 60 O, 29 Si and 12 H, and one adsorbate on one side, which is 0.69 per nm².", "search": "The learned potential PET-MAD with D3 and another learned potential proposed poses from 240 starts and 58 further moves. DFT took a few steps in 14 trials, and went on to relax 4. The search was for the whole molecule, and didn't look for its reactions, whose products may lie much lower. A further search with PET-MAD, from 80 more starts, let the molecule's ligands slip on its metal, and DFT's trials include its best whole poses. Starts were put in contact, so a barrier may lie between the gas and a structure here.", "known_errors": "Against 14 measured energies of small molecules on hydroxylated silica, r²SCAN+rVV10 failed our check. It missed them by 0.51 eV on average (95% of their mean), mostly binding too strongly, and changes between like cases by 0.30 eV (326%). The other methods' errors in the energies were 83% in rev-vdW-DF2, 78% in RPBE-D3, 101% in HSE06-D3 and 93% in ωB97M-V. All but one of those cases set a powder against the best site of a small patch of glass, which has deep hollows and strained Si. They leave out additions across a Si–O bond, by a rule made after the first results. On quartz, the one crystal, r²SCAN+rVV10's error was 5%. None of those adsorbates had Co. In 76 adsorptions of molecules on silicon and, less often, its oxide and nitride, mostly weak ones, the mean differences from our values corrected to CCSD(T) were 8% (0.05 eV) for r²SCAN+rVV10, 10% for rev-vdW-DF2, 12% for ωB97M-V, 15% for RPBE-D3 and 17% for HSE06-D3. In 70 random cases, two searches that were at least as thorough as this one differed by over 0.05 eV in five (by up to 1.2 eV, or about 50%), and in a sixth only one of them found a minimum with the molecule whole. So a lower structure is missed in a few per cent or more. In 25 cases, 1.3 to 2 times the area moved the energy by 0.02 eV on average (1%), and 0.19 at most. In 27 cases on nine crystalline faces, a slab half as thick again moved it by 0.01 eV on average (1%) and 0.08 at most, but on rutile TiO₂(110) the thickness moved it by up to 0.3 eV (12%). ", "notes": ["This is one patch of 1.5 nm² of one glass, whose sites differ from each other and from other patches'. It has strained small rings, and hollows about 5 Å deep.", "The energies here count from a higher, metastable form."], "adsorption_energy_eV": {"r²SCAN+rVV10": -1.04, "rev-vdW-DF2": -0.81, "RPBE-D3": -0.82, "HSE06-D3": -1.11, "ωB97M-V": -1.14}, "agreement": "The 5 functionals agree on the sign. They span 0.33 eV, or 32% of r²SCAN+rVV10's value.", "log10_of_the_desorption_rate_per_s": {"about": "Only an estimate, which takes the binding energy for the barrier. Its prefactor of 1e16 per second is assumed, and could be off by two or three powers of ten. Each 0.1 eV of error in the energy is about another, and r²SCAN+rVV10 mostly binds too strongly, so the true rate is probably higher, and may lie outside the range. A reaction may come first.", "150 °C": {"r²SCAN+rVV10": 4, "range_over_the_functionals": [2, 6]}, "300 °C": {"r²SCAN+rVV10": 7, "range_over_the_functionals": [6, 9]}}, "in_r²SCAN+rVV10": {"geometry": {"about": "A bond here is a distance within 0.4 Å of the sum of two covalent radii, or 0.3 Å with H.", "binding": "No atom of it is within bonding distance of the surface, and it has no ordinary hydrogen bond.", "pair_that_comes_nearest_to_a_bond_ang": {"adsorbate Co to surface H": 2.9}, "height_of_its_lowest_O_over_the_outermost_O_ang": -2.4, "its_most_changed_bonds_free_and_adsorbed_ang": {"Co–C": [[1.749, 1.782], [1.783, 1.755], [1.781, 1.797], [1.965, 1.953]]}, "largest_move_in_the_slab_but_for_H_ang": {"O": 0.15}, "shortest_distance_to_its_periodic_images_ang": 4.96}, "parts_of_the_energy_eV": {"straining_the_slab": 0.05, "straining_the_adsorbate": 0.09, "between_its_periodic_images_without_the_slab": -0.01, "joining_the_two_in_those_shapes": -1.17}, "rVV10's_term_within_the_whole_eV": -0.85, "bader_charges_e": {"net_on_the_adsorbate's_atoms": 0.02}, "dipole_of_the_free_adsorbate_debye": 2.81, "shift_of_the_vacuum_level_on_adsorption_eV": 0.19, "other_relaxed_structures": [{"binding": "No atom of it is within bonding distance of the surface. It accepts 2 hydrogen bonds.", "energy_from_the_same_zero_eV": -1.04}], "structure": {"about": "In Å, from the slab's nearest atom, with z along the outward normal.", "cell_ang": [[12.048, 0.0, 0.0], [-0.184, 12.041, 0.0], [0.0, 0.0, 35.0]], "adsorbate": ["C 3.60 1.93 0.58", "C 4.31 0.60 0.28", "C 4.84 0.61 -1.16", "C 5.47 0.43 1.26", "C 3.31 -0.51 0.39", "C 2.18 -0.98 -0.19", "Co 2.02 -1.13 1.74", "C 1.22 0.36 2.21", "O 0.70 1.32 2.55", "C 3.10 -1.33 3.15", "O 3.79 -1.46 4.04", "C 0.73 -2.32 2.03", "O -0.07 -3.11 2.25", "Co 3.39 -2.45 0.19", "C 4.04 -2.50 -1.43", "O 4.41 -2.47 -2.51", "C 4.78 -2.92 1.22", "O 5.62 -3.26 1.91", "C 2.48 -3.98 0.21", "O 1.95 -5.00 0.28", "H 4.26 2.76 0.34", "H 3.34 2.00 1.64", "H 2.69 2.03 0.00", "H 4.03 0.57 -1.89", "H 5.41 1.52 -1.33", "H 5.50 -0.25 -1.34", "H 5.12 0.45 2.29", "H 5.99 -0.52 1.09", "H 6.18 1.24 1.13", "H 1.55 -0.83 -1.05"], "nearest_atoms_of_the_slab": ["H 0.00 0.00 0.00", "O 7.40 2.66 -0.89", "H 7.81 -1.12 -0.25", "H -0.61 -4.34 0.27", "O 7.57 -2.06 -0.11", "O 0.40 2.87 -0.82", "O 2.17 2.32 -2.58", "O 1.91 -0.29 -3.62", "O -0.76 0.47 -0.37", "Si 1.39 3.59 -1.89", "O 2.09 -2.95 -4.06", "H 7.34 3.60 -1.14", "O -0.56 -3.83 -0.54", "O 6.47 -4.12 -1.27", "O 2.50 4.63 -1.39", "O 7.36 -2.10 -2.75", "O 8.54 0.32 -0.59", "Si 8.47 1.66 -1.52", "O 3.14 -5.27 -2.99", "O 6.60 3.13 -3.77", "Si 1.38 1.25 -3.52", "O -0.11 1.24 -2.88", "O 4.32 2.17 -4.68", "O 8.13 1.21 -3.06", "Si -0.62 1.73 -1.39", "Si 7.63 -3.00 -1.39", "Si 2.19 -4.58 -4.13", "Si 3.76 -6.61 -2.31"]}}, "orbital_levels_from_the_vacuum_eV": {"about": "A thin slab's edges differ from a thick crystal's, and may be those of either face. An empty level within 1.2 eV of the vacuum is left out.", "r²SCAN+rVV10": {"clean_slab_over_the_whole_zone": {"highest_filled": -8.15, "lowest_empty": -1.94}, "free_adsorbate": {"highest_filled": -6.08, "lowest_empty": -3.33}, "with_the_adsorbate_on_the_mesh": {"highest_filled": -6.3, "lowest_empty": -3.58, "shares_of_those_on_the_adsorbate": [0.99, 0.99]}}, "HSE06": {"clean_slab_over_the_whole_zone": {"highest_filled": -9.09, "lowest_empty": -1.75}, "free_adsorbate": {"highest_filled": -6.54, "lowest_empty": -2.63}, "with_the_adsorbate_on_the_mesh": {"highest_filled": -6.72, "lowest_empty": -2.84, "shares_of_those_on_the_adsorbate": [0.98, 0.99]}}}, "runs_below": "They are those on the slab with its adsorbate, and any that ran out of memory. The references' had like inputs, and are left out with their warnings. The first steps were stopped after six on purpose, which the DFT code can call a failure.", "run_times": ["relaxations with a learned potential, and not DFT (131 atoms): 68 s on one shared H100.", "search for poses with the learned potential PET-MAD-S 1.6.0 and D3, 2 runs (131 atoms): 1,851 to 3,104 s each on 16 vCPUs (AMD EPYC).", "r²SCAN+rVV10 first steps from several poses in the DFT code, 4 runs (131 atoms): 297 to 491 s each on 8 vCPUs (AMD EPYC, Intel Xeon).", "r²SCAN+rVV10 relaxation, 6 runs (131 atoms): 293 to 1,137 s each on 8 vCPUs (AMD EPYC, Intel Xeon).", "run in the DFT code that needed more memory, 2 runs: 205 to 228 s each on 8 vCPUs (AMD EPYC).", "r²SCAN+rVV10 single point, 2 runs (131 atoms): 237 to 327 s each on 16 vCPUs (AMD EPYC).", "rev-vdW-DF2 and RPBE single points (131 atoms): 69 s on 8 vCPUs (AMD EPYC).", "HSE06 single point (131 atoms): 15 s on one H200.", "ωB97M-V single point (131 atoms): 34 s on one H200."]}